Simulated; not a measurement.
{"formula": "MnInAlS4", "space_group": "I-4", "property": "lattice thermal conductivity", "of": {"temperature_K": 600}, "method": {"name": "the phonons' Boltzmann equation with three-phonon, four-phonon and isotope scattering but none by spins, and wave-like tunnelling between branches, on forces from r²SCAN", "program": "The DFT code, phono3py 4.13 and FourPhonon 1.3, with our own scripts for the force constants", "known_error": "In our test of r²SCAN near 300 K on 44 crystals that are bonded in three dimensions, it lay typically 13% above single crystals' measured values and 50% above polycrystals', and one in ten was off by a factor of 2. None of those was a metal or a magnet, or held hydrogen."}, "notes": ["In and Al are ordered here on sites with like surroundings, over which a real sample may mix them at random. The conductivity is the ordered model's. Scattering by disorder is left out, so the disordered alloy's may be several times lower, above all where it mixes unlike masses.", "The conductivity is a mean over directions, for the perfect lattice as it is at 0 K, whether or not that survives to this temperature.", "The force constants were fitted to the forces in 100 randomly displaced supercells, with Born charges found by perturbation theory with PBEsol+U, on the crystal as relaxed in that, with a U of 3.9 eV on Mn.", "The strongest bonds set the cubic forces' share, which says little of a loosely held atom.", "The carriers' medians are weighted by the heat that each mode carries, and that of the free path needn't be the product of the other two. These medians follow whichever modes still carry the heat, so more scattering can raise them.", "Branches are counted from the lowest at each wavevector.", "The phonons' mesh has 1,210 wavevectors, and a listed mode's share of the heat is that of all its equivalent wavevectors together. The modes nearest Γ also stand for the longer waves that the mesh misses, so their shares, and those of the lowest frequencies, depend on the mesh. The four-phonon rates are sampled at random, so the lifetime and share of a mode that is scattered mostly that way can be far off.", "Tunnelling between branches is in the conductivity, and is left out of the shares of the heat and of the medians.", "The heat capacity and the diffusivity too are the vibrations' alone.", "Wavevectors q are in the reciprocal axes of the conventional cell.", "The remaining notes are on the crystal's structure and ground state.", "r²SCAN can choose the wrong magnetic order, or give one to a crystal that really has none."], "caution": "The crystal's structure or ground state is in some doubt; see the notes after the results.", "structure": {"cell": {"a": 5.441, "c": 10.973}, "sites": [["Mn", "2a", 0, 0, 0], ["In", "2c", 0, 0.5, 0.25], ["Al", "2b", 0, 0, 0.5], ["S", "8g", 0.223, 0.2518, 0.6218]], "relaxed_in": "r²SCAN", "starting_structure": "a calculated one, made by putting other elements into a structure from the Materials Project or the Crystallography Open Database and relaxing it with the learned potential PET-OMat"}, "values": {"conductivity_W_per_m_K": 3.5, "conductivity_by_axis_W_per_m_K": {"a": 3.4, "b": 3.4, "c": 3.8}, "isotopically_pure_conductivity_W_per_m_K": 3.5, "conductivity_in_100_nm_grains_W_per_m_K": 2.1, "conductivity_by_axis_within_one_100_nm_grain_W_per_m_K": {"a": 2.0, "b": 2.0, "c": 2.3}, "frequency_below_which_heat_is_carried_in_100_nm_grains_cm-1": {"50%": 48, "90%": 98}, "percent_of_heat_by_the_lowest_three_branches_in_100_nm_grains": 82, "lattice_thermal_diffusivity_mm2_per_s": 2.0, "isochoric_heat_capacity_MJ_per_m3_K": 1.73, "heat_carriers": {"median_free_path_nm": 59, "median_speed_km_per_s": 2.4, "median_lifetime_ps": 23, "percent_of_heat_capacity_that_carries_half_the_heat": 0.64}, "frequency_below_which_heat_is_carried_cm-1": {"50%": 37, "90%": 83}, "percent_of_heat_by_frequency_cm-1": {"0 to 20": 16, "20 to 40": 40, "40 to 60": 26, "60 to 80": 8, "80 to 100": 5, "100 to 120": 3, "over 120": 3}, "percent_of_heat_by_branch": {"1": 33, "2": 30, "3": 26, "4": 3, "5": 2, "6": 2, "7 to 21": 3}, "modes_that_carry_the_most_heat": [{"branch": 3, "at": "q = (1/11, 0, 0)", "equivalent_wavevectors": 4, "frequency_cm-1": 22, "speed_km_per_s": 3.9, "lifetime_ps": 73, "percent_of_heat": 4.8}, {"branch": 2, "at": "q = (1/11, 0, 0)", "equivalent_wavevectors": 4, "frequency_cm-1": 16, "speed_km_per_s": 2.8, "lifetime_ps": 140, "percent_of_heat": 4.8}, {"branch": 3, "at": "q = (1/11, 0, 1/5)", "equivalent_wavevectors": 8, "frequency_cm-1": 37, "speed_km_per_s": 4.2, "lifetime_ps": 31, "percent_of_heat": 4.4}, {"branch": 1, "at": "q = (1/11, 0, 0)", "equivalent_wavevectors": 4, "frequency_cm-1": 15, "speed_km_per_s": 2.8, "lifetime_ps": 110, "percent_of_heat": 3.9}, {"branch": 1, "at": "q = (1/11, 0, 1/5)", "equivalent_wavevectors": 8, "frequency_cm-1": 16, "speed_km_per_s": 2.0, "lifetime_ps": 87, "percent_of_heat": 2.7}, {"branch": 3, "at": "q = (0, 0, 1/5)", "equivalent_wavevectors": 2, "frequency_cm-1": 25, "speed_km_per_s": 4.1, "lifetime_ps": 64, "percent_of_heat": 2.6}, {"branch": 3, "at": "q = (1/11, 1/11, 0)", "equivalent_wavevectors": 4, "frequency_cm-1": 34, "speed_km_per_s": 4.0, "lifetime_ps": 37, "percent_of_heat": 2.2}, {"branch": 2, "at": "q = (1/11, 0, 1/5)", "equivalent_wavevectors": 8, "frequency_cm-1": 26, "speed_km_per_s": 2.9, "lifetime_ps": 32, "percent_of_heat": 2.2}], "heat_capacity_weighted_anharmonic_linewidth_percent_of_frequency": 2.3, "cubic_forces_at_classical_thermal_displacements_percent_of_harmonic": 26, "four_phonon_percent_of_heat_carrying_phonons_scattering": 15, "tunnelling_percent_of_conductivity": 3}, "ground_state": {"method": "r²SCAN", "program": "dft", "energy_above_hull_meV_per_atom": 24, "magnetic_order": "antiferromagnetic"}, "notes_on_the_results": {"notes": ["The forces are those of the antiferromagnetic state that was calculated, at 0 K. Its spins then have less symmetry than the crystal, so the fit averages the force constants over their domains, and misses the harmonic forces by 0.7%. Heat that the spins carry is left out, and so is their scattering of phonons. That scattering would lower the lattice's part, above all where the spins are disordered. In our test at 300 K, MnF₂, MnO and MnTe, and NiO and Fe₂O₃ with a U, came out at 0.7 to 1.4 times their measured conductivities, but Cr₂O₃ at 3.4 times.", "The conductivity would be 19% higher without four-phonon scattering, and unchanged in the relaxation-time approximation.", "Our own correction for the longest sound waves, which phono3py's mesh samples poorly, gives 15% of the conductivity.", "The grains' walls are taken to scatter every phonon. The conductivity in grains includes 0.11 W/(m K) of tunnelling, which was calculated again with the walls' scattering added to the modes' widths. The values by axis within one grain include tunnelling.", "Tunnelling isn't calculated again for the mean values without four-phonon scattering and with one isotope of each element, but is held at 0.11 W/(m K).", "By the fitted force constants, the lowest optical mode at Γ is 92 cm⁻¹, moving the atoms mostly perpendicular to c, with 38% of its kinetic energy on Mn, 32% on In and 29% on S; and the lowest mode of the waves that double the cell, at q = (1/2, 0, 1/2), is 49 cm⁻¹, with 49% of its kinetic energy on In, 29% on S and 17% on Mn. A mode can be low because its atoms are heavy, so these shares needn't show which atom is held most loosely.", "A separate calculation of its harmonic spectrum, by frozen waves, found no imaginary mode at its own wavevectors.", "The remaining notes are on the crystal's structure and ground state.", "Without a U, the gap in r²SCAN of a compound with moments on an open d shell can be several times too narrow."]}, "run_times": {"this_property": ["Drawing of randomly displaced supercells: 1 s on 4 vCPUs (AMD EPYC).", "r²SCAN single point, 104 runs (spin-polarised): from 11 s (42 atoms, 6 k-points) to 46 s (70 atoms, 2×2×2 k-mesh) on 16 vCPUs (AMD EPYC), summing to 40 min.", "PBEsol+U single point, 2 runs (14 atoms, spin-polarised): 25 s (32 k-points) and 37 s (126 k-points) on 4 vCPUs (Intel Xeon).", "PBEsol+U relaxation (14 atoms, 32 k-points, spin-polarised, 5 steps): 37 s on 4 vCPUs (Intel Xeon 6975P-C).", "PBEsol+U single point with band energies, 2 runs (14 atoms, 126 k-points, spin-polarised): 27 s (bands at 15 k-points) and 91 s (bands at 130 k-points) on 4 vCPUs.", "PBEsol+U DFPT permittivity and Born charges with their ground state (14 atoms, 60 k-points, further k-points of its own for the field's response, spin-polarised): 52 s on 16 vCPUs (AMD EPYC).", "phono3py and FourPhonon, phonon Boltzmann transport with three-phonon scattering and randomly sampled four-phonon processes, after a fit of force constants to given forces (7 atoms, 1,210 three-phonon q-points): 3.4 min on 16 vCPUs (AMD EPYC).", "Together these used 12 vCPU-hours."]}}